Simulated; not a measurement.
{"formula": "RbHg2F8", "space_group": "C2/m", "property": "band gap", "method": {"name": "HSE06, without phonons or spin–orbit coupling", "program": "dft", "known_error": "In our tests HSE06 and r²SCAN disagreed on which magnets are half-metals, as on Co₂MnSi and Co₂FeSi, and we have no test of one spin's gap against measurement."}, "notes": ["HSE06 exaggerates a metal's splitting of the spins, and can make a half-metal of one that really has no such gap, or no moments.", "The calculation keeps the crystal's symmetry, so it could miss a gap that needs orbitals or charges to order, or atoms to pair.", "The remaining notes are on the crystal's structure and ground state.", "Without a U, r²SCAN+rVV10 can turn an insulating oxide or halide with moments into a metal.", "r²SCAN+rVV10 can give a metal moments that are too large, or that the real one lacks, and can choose the wrong order."], "caution": "The crystal's structure or ground state is in some doubt; see the notes after the results.", "structure": {"cell": {"a": 10.035, "b": 8.284, "c": 5.016, "beta": 102.4}, "sites": [["Rb", "2a", 0, 0, 0], ["Hg", "4i", 0.3626, 0, 0.7012], ["F", "4i", 0.1612, 0, 0.6228], ["F", "4i", 0.4309, 0, 0.2256], ["F", "8j", 0.1342, 0.2636, 0.2827]], "relaxed_in": "r²SCAN+rVV10", "starting_structure": "a calculated one from the Alexandria database"}, "values": {"band_gap_eV": 0.0, "gap_of_one_spin_eV": 3.27, "sizes_of_the_largest_moments_within_atomic_spheres_μB": {"Hg": 0.18, "F": 0.12}}, "ground_state": {"method": "r²SCAN+rVV10", "program": "dft", "energy_above_hull_meV_per_atom": 69, "band_gap_eV": 0.0, "band_gap_with_spin_orbit_eV": 0.0, "magnetic_order": "ferromagnetic", "kind_of_order_is_decided_in_this_method": false}, "notes_on_the_results": {"notes": ["The bands touch, cross or nearly do, so any gap is under 0.05 eV.", "The band edges aren't followed once the gap has closed, so how far the bands overlap or have crossed is unknown.", "It is a half-metal in HSE06: the minority spin has a gap of 3.27 eV, with the Fermi level about 2.2 eV above the gap's lower edge.", "In r²SCAN+rVV10 it is a half-metal too.", "The remaining notes are on the crystal's structure and ground state.", "The crystal's strongest bonds, judged by their lengths, formed layers before its relaxation, and now form a three-dimensional network.", "The crystal lies 69 meV per atom above another structure of this formula, one built by analogy with a form of RbCe₂F₈, in space group P-1.", "The magnetic order is undecided, since the lowest states are too close to rank with confidence.", "The ground state's Fermi level lies about 0.2 eV above a gap of about 1.2 eV, with 1 electron between them for every 11 atoms."]}, "run_times": {"this_property": ["HSE06 single point with band energies (11 atoms, 80 k-points, bands at 11 k-points, spin-polarised): 88 s on 16 vCPUs (Intel Xeon)."]}}